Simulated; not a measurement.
{"formula": "Ca4Al5", "space_group": "P6_3/mmc", "property": "Bader charges", "method": {"name": "r²SCAN, with Bader's analysis of the density", "program": "our DFT code", "known_error": "In our tests on over 100 crystals, our DFT code's and VASP's mean charges of an element differed by 0.01 e in the median, and by about 0.3 e at most, in perchlorates, where our DFT code's match a calculation with all the electrons."}, "notes": ["Sites are numbered by element in the order of the structure's list, and are given only where an element's atoms differ by 0.05 e or more.", "A Bader charge is not an oxidation state: in a salt it's usually smaller, and in an alloy it also counts how the atoms share the space.", "Our own script averages the atoms' charges, and gives any maximum of the density on a bond between two like atoms of a non-metal or metalloid to those atoms.", "Electrons between the atoms, as in an electride, count as an atom's unless the density has a maximum there."], "structure": {"cell": {"a": 5.619, "c": 16.602}, "sites": [["Ca", "4e", 0, 0, 0.1437], ["Ca", "4f", "1/3", "2/3", 0.0678], ["Al", "4f", "1/3", "2/3", 0.6199], ["Al", "6h", 0.4959, 0.9918, 0.25]], "relaxed_in": "r²SCAN", "starting_structure": "a calculated one from the Open Quantum Materials Database"}, "values": {"mean_charges_e": {"Ca": 1.25, "Al": -1.0}, "charges_of_unlike_sites_e": {"Al1": -1.55, "Al2": -0.64}, "mean_basin_volumes_Å3": {"Ca": 17.2, "Al": 31.7}}, "ground_state": {"method": "r²SCAN", "program": "our DFT code", "energy_above_hull_meV_per_atom": 0, "magnetic_order": "none"}, "run_times": {"this_property": ["Our DFT code, r²SCAN single point with Bader charges (18 atoms, 243 k-points): 12 s on 16 vCPUs (AMD EPYC)."]}}